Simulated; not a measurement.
{"formula": "ScNbCu", "space_group": "P4/nmm", "property": "optical response and colour of a metal", "method": {"name": "r²SCAN", "program": "dft", "known_error": "In our tests on 21 metals, its reflectance near 633 nm missed the measured one by 4 percentage points in the median, but by 19 to 28 in copper, TiN and AuAl₂, and in an earlier test by 38 in VN."}, "notes": ["The spectrum is that of independent particles, without local fields or spin–orbit coupling. The free electrons' damping isn't calculated, but taken as 0.1 eV. The transitions between bands are smeared by 0.1 eV, and their lifetimes, which would smooth peaks and dips, are left out.", "A reflectance is a flat surface's at normal incidence, and the colour is that of its mirror reflection in daylight. They and ε are means over polarisations. The film is free-standing and has that mean ε, and the sunlight is AM1.5G. The sphere is far smaller than the wavelength, and a value for a range is a mean over photon energy.", "r²SCAN puts the filled d bands of Cu too high, so any transitions from them begin too low, in a true metal by some tenths of an eV.", "The lowest plasmon is taken as the first energy at which ε₁ rises through zero with an ε₂ under 2, or under 5 if that zero is sharp. The strongest peak of energy loss can lie far higher. Over 8 eV ε₁ often grazes zero, so the plasmon can be many eV wide, and another zero could have counted. Its energy hasn't been tested against measurement."], "values": {"unscreened_plasma_energy_of_free_electrons_eV": 4.18, "least_unscreened_plasma_energy_over_polarisations_eV": 3.45, "polarisation_of_plasmon_and_onset": "across c", "lowest_plasmon_eV": 13.75, "interband_onset_eV": null, "reflectance_percent": {"450 nm": 52, "550 nm": 53, "633 nm": 55, "650 nm": 55}, "permittivity_at_633_nm": {"ε1": 0.91, "ε2": 23}, "interband_ε2": {"0.5 eV": 60, "0.75 eV": 44, "1 eV": 39, "1.25 eV": 27, "1.5 eV": 20, "2 eV": 22, "3 eV": 18, "5 eV": 10}, "colour_CIELAB": {"L*": 78, "a*": 2, "b*": 1, "C*": 2}, "sunlight_absorbed_by_an_opaque_piece_percent": 42, "daylight_through_a_10_nm_film_percent": 22, "width_of_hyperbolic_range_eV": 0.0, "absorption_of_a_small_sphere_in_water_um2_per_um3": {"400 to 700 nm": 13, "700 to 1350 nm": 5.6}, "mean_interband_ε2_from_800_to_2500_nm": 36}, "structure": {"origin_choice": 2, "cell": {"a": 3.374, "c": 9.194}, "sites": [["Sc", "2c", 0.25, 0.25, 0.2232], ["Nb", "2c", 0.25, 0.25, 0.5703], ["Cu", "2c", 0.25, 0.25, 0.9307]], "relaxed_in": "r²SCAN", "starting_structure": "a calculated one from the Alexandria database"}, "ground_state": {"method": "r²SCAN", "program": "dft", "energy_above_hull_meV_per_atom": 118, "magnetic_order": "none"}, "notes_on_the_results": {"notes": ["The free electrons' plasma energy is 4.18 eV (4.5 across c and 3.5 along c). The plasmon is given for light polarised across c, where the crystal conducts best. That polarisation's ε₁ first rises through zero at 1.60 eV, but with an ε₂ of 21 that is too damped to count as a plasmon. The lowest zero that is sharp, or has little loss, is the plasmon at 13.75 eV.", "For light polarised across c, the ε₂ of the transitions between bands is already over 1 at 0.3 eV, the lowest energy that is looked at, so no onset is given. A clear window, in which it stays under 1 just above the plasmon, is looked for only where the plasmon lies under 5 eV.", "At 633 nm, by axis, ε is −0.77 + 24i across c and 4.2 + 21i along c. Depending on the polarisation, it reflects 57% across c and 52% along c, a contrast of 5 points.", "The absorption of a small sphere of it in water has no strong, clear peak between 0.5 and 5 eV, but rises to 49 μm² per μm³ by 5 eV. The sphere's plasmon needs ε₁ near −3.5 and a small ε₂.", "From 2.66 eV to 3.34 eV, ε₁ is negative for one polarisation and positive for another, and that is the widest of several such stretches. But to count as hyperbolic it has to be larger in size than ε₂ in both, and no such range is 0.05 eV wide. Within that stretch it comes nearest at 3.21 eV, where ε is −2.7 + 16i across c and 3.1 + 18i along c."]}, "run_times": {"this_property": ["r²SCAN single point with independent-particle optics (6 atoms, 588 k-points, 147-point k-mesh for the optics, 97 bands, k·p interpolation between the k-points): 28 s on 4 vCPUs (AMD EPYC)."]}}